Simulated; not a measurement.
{"material": "amorphous Ge₂₈Se₃₉S₃₃", "nominal_atomic_percent": {"Ge": 28.0, "S": 33.0, "Se": 39.0}, "how_its_cells_were_made": "A learned potential (a NEP) cooled 6 melts of about 100 atoms (starting temperature 1200 K) at 0.7 K/ps, under 0.3 GPa, and another, PET-MAD, annealed them. VASP, in r²SCAN+rVV10 without spin, then relaxed each glass's atoms and volume at 0 K. The melts were cooled under a load, which was chosen to bring six trial glasses near their measured densities. So fast a quench leaves more disorder than a real glass has, and the composition may really crystallise or unmix.", "cells": 6, "density": {"method": "The volume that VASP's r²SCAN+rVV10 gave after the learned potential's quench.", "known_error": "It was about 4% under the measured density in 32 chalcogenide glasses and films.", "g_per_cm3": 3.43}, "thermal_conductivity": {"method": "Calculated by the harmonic theory of Allen and Feldman, in r²SCAN+rVV10 without spin, by our plane-wave PAW DFT code. That relaxed each cell's atoms again at its volume, to 0.003 eV/Å, and found its force constants by perturbation theory, at 300 eV and Γ. They were interpolated to 4×4×4 wavevectors, with the long-ranged forces of the Born charges. Those forces are left out in cell 5, where the filled and empty levels at that k-point, which may be a defect's, lie within 0.5 eV, and the levels there are smeared by 0.05 eV. A mode's diffusivity sums its couplings to the others by the heat flux, and we gave that sum's delta function a Gaussian's standard deviation of 0.5 to 0.52 meV, which is four spacings of the lower half of the modes. The modes have Bose–Einstein statistics, and the structure is frozen at every temperature. Anharmonicity, the long free paths of sound waves, any electrons' heat and a film's interfaces are left out.", "known_error": "It usually reads low, and it failed its check on changes. For about 35 chalcogenide glasses and films at room temperature, it gave a median of about 0.75 of the measured value, and 0.6 to 1.15 for eight in ten. Most bulk selenides read about 0.7, as did Ge₂Sb₂Te₅, the best-measured film, while one laboratory's films and two Te-rich glasses mostly read high. It followed the changes among bulk Ge–Ga–Se glasses, but among like tellurides it did worse than assuming none. Other temperatures are unchecked, and many such glasses soften or crystallise below 600 K.", "numerical_tests": "In tests on about ten chalcogenide cells, another k-point moved the value at 300 K by up to 4%, and the recommended 500 eV by about 1% at most. Leaving out the Born charges' forces lowered it by 2 to 6%. VASP's force constants, with our own sum, gave 7% more in one cell. Twice the atoms moved GeSe₂'s by −1 ± 3%.", "at_300_k_w_per_m_k": 0.142, "its_standard_error_over_the_cells": 0.004, "by_cell_at_300_k_w_per_m_k": {"1": 0.141, "2": 0.141, "3": 0.137, "4": 0.153, "5": 0.15, "6": 0.128}, "thermal_diffusivity_at_300_k_mm2_per_s": 0.112, "by_temperature_w_per_m_k": {"100 K": 0.122, "150 K": 0.132, "200 K": 0.137, "250 K": 0.14, "300 K": 0.142, "400 K": 0.143, "500 K": 0.144, "600 K": 0.145}}, "minimum_thermal_conductivity": {"method": "Cahill and Pohl's formula, for comparison, with the speeds of sound from Voigt's averages of VASP's r²SCAN+rVV10 elastic constants. For those a learned potential proposed how the ions follow a strain.", "known_error": "It reads high. For about 35 chalcogenides, the value at 300 K was a median 1.3 times the measured one, and 1.1 to 2.1 for eight in ten. Such cells' Young's moduli average about 14% under the measured ones, so the speeds are probably a little low.", "longitudinal_and_transverse_speeds_km_per_s": [2.21, 1.21], "at_300_k_w_per_m_k": 0.26, "at_high_temperature_w_per_m_k": 0.27}, "thermodynamics": {"method": "Our harmonic sums over the same r²SCAN+rVV10 modes of our DFT code, at constant volume.", "known_error": "They weren't checked against measurements. They leave out anharmonicity, expansion, the glass transition and the configurational entropy.", "heat_capacity_j_per_g_k": {"100 K": 0.237, "150 K": 0.298, "200 K": 0.334, "250 K": 0.355, "300 K": 0.369, "400 K": 0.383, "500 K": 0.39, "600 K": 0.394}, "vibrational_entropy_at_300_k_j_per_k_and_mole_of_atoms": 35.9, "zero_point_energy_mev_per_atom": 35.3}, "vibrations": {"method": "Our sums over the same harmonic r²SCAN+rVV10 modes and Allen–Feldman diffusivities of our DFT code, with the cells pooled. A participation ratio is 1 where all atoms share a mode's energy equally.", "known_error": "They weren't checked against measurements. In four cells of various glasses, VASP's wavenumbers agreed within about 5 cm⁻¹ (root mean square). So small a cell describes the lowest band poorly, and overstates a localised mode's participation ratio.", "columns": ["per cent of the modes", "their mean diffusivity in mm²/s", "per cent of the conductivity at 300 K", "their mean participation ratio at Γ", "per cent of the infrared intensity at Γ, by the Born charges of cells 1, 2, 3, 4 and 6"], "by_wavenumber_per_cm": {"0 to 50": [12.8, 0.324, 40.6, 0.39, 0.2], "50 to 100": [20.0, 0.168, 32.5, 0.4, 1.7], "100 to 150": [16.2, 0.095, 14.6, 0.33, 4.2], "150 to 200": [8.5, 0.047, 3.7, 0.19, 4.0], "200 to 250": [7.4, 0.012, 0.8, 0.09, 6.3], "250 to 300": [11.4, 0.026, 2.5, 0.12, 20.5], "300 to 350": [6.4, 0.022, 1.1, 0.08, 19.8], "350 to 400": [11.3, 0.041, 3.5, 0.11, 34.0], "400 to 450": [5.4, 0.016, 0.6, 0.07, 8.9], "450 to 500": [0.3, 0.0, 0.0, 0.02, 0.1], "500 to 550": [0.1, 0.004, 0.0, 0.02, 0.3]}}, "dielectric_response": {"method": "Perturbation theory in r²SCAN+rVV10 by our DFT code, on one shifted k-point, with the ions' part from the harmonic modes at Γ. One soft mode can dominate that part in a cell, so these are medians over cells 1, 2, 3, 4 and 6.", "known_error": "These weren't checked against measurements, and defect levels in a quenched cell's gap can inflate them. In 99 chalcogenide cells the electronic constant was a median 6% above that of a method in VASP, and the static one 9%.", "electronic_dielectric_constant": 5.17, "static_dielectric_constant": 6.79, "mean_born_charges_e": {"Ge": 2.41, "S": -1.21, "Se": -0.71}}, "run_times": ["r²SCAN+rVV10 relaxation, perturbation theory with a field and Allen–Feldman sums in our DFT code, 5 runs (100 atoms): 746 to 965 s each on 16 vCPUs (AMD EPYC).", "r²SCAN+rVV10 relaxation, perturbation theory and Allen–Feldman sums in our DFT code (100 atoms): 701 s on 16 vCPUs (AMD EPYC)."]}